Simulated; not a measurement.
{"material": "Sr₀.₅Pb₀.₅TiO₃/BiAl₀.₂₅Sc₀.₇₅O₃ on BiAl₀.₂₅Sc₀.₇₅O₃(001)", "family": "junctions of perovskite oxides", "design": {"substrate": "BiAl0.25Sc0.75O3", "face": "001", "first": "Sr0.5Pb0.5TiO3", "second": "BiAl0.25Sc0.75O3"}, "junction": "Sr₀.₅Pb₀.₅TiO₃/BiAl₀.₂₅Sc₀.₇₅O₃ on BiAl₀.₂₅Sc₀.₇₅O₃(001)", "structure": "perovskite", "substrate": "BiAl₀.₂₅Sc₀.₇₅O₃", "face": "(001)", "method": {"program": "dft", "version": "0.2.0 for most permittivities and relaxations of superlattices", "settings": "PAW at 520 eV. Each layer is relaxed in r²SCAN as a strained bulk crystal. Its band edges are those of a dielectric-dependent hybrid, which is PBE0 with its share of exact exchange set once to the inverse of the layer's electronic permittivity in r²SCAN. r²SCAN adds the shifts from a finer k-mesh and from spin–orbit coupling. The potentials at the atoms of an r²SCAN superlattice line up the two layers, whose middles are held while the interfaces relax, and the barriers are the mean of its two interfaces'."}, "check_against_measurements": {"summary": "The barrier for holes was compared with five measured junctions (Schafranek et al., 2011; Treske et al., 2015; Baniecki et al., 2017; Kim et al., 2019; Hoffmann et al., 2026), which are too few for a verdict. Two of the five are photoemission values that their authors think 0.3 and 0.4 eV too small, and two more junctions were left out since laboratories disagree. Its mean error was 0.58 eV in a value, more than the measured values' mean size of 0.34 eV, and 0.43 eV in a change between two junctions, which beats predicting no change (0.73 eV) only through one of the five. Two barriers calculated as 1.1 eV were measured as 0.16 and 0.30 eV, and one calculated as −0.54 eV as 0.15 eV. HSE06, which hadn't been chosen beforehand, did better on the same five, with 0.37 eV in a value and 0.16 eV in a change. The barrier for electrons did worse than predicting no change, with a mean error of 1.2 eV on six junctions, whose values were derived from valence offsets and gaps, or from tunnelling fits that their authors call underestimates (Kim et al., 2017 and 2019; Cho et al., 2021). Alloys and the gaps are unchecked.", "properties": {"barrier for holes": {"bar": "missed, with too few cases, an error in a change of 0.43 eV, against a bar of 0.35 and 0.73 for predicting no change, and an error in a value of 0.58 eV, against a bar of 0.17", "least_change_taken_as_resolved": "0.75 eV"}}, "failed": {"barrier for electrons": "an error in a change of 0.83 eV, against a bar of 0.13 and 0.27 for predicting no change"}}, "warnings": "An alloy is one small ordered cell, the interfaces are undoped, and the atoms don't vibrate. Whether a layer could be grown, or would relax its strain, separate or take another structure, is untested. Each bulk layer keeps a centre of inversion, so a ferroelectric is calculated unpolarised. The superlattice's free planes can polarise. In five junctions with a titanate, barring their moves in the plane changed the r²SCAN line-up by up to 0.05 eV. Relaxed in the DFT code's r²SCAN, eleven alloys' lattice constants lay from 0.1% below to 0.8% above the interpolated ones, so an alloy's strains can be out by that much. Two B cations in equal amounts are in rock-salt order, whose gap may be far from a random alloy's. The layers share an AO plane at one interface and a BO₂ plane at the other, and the barriers are the mean of the two. Those planes leave no charge even where the cations' valences differ, so any electron gas is left out.", "definitions": "The barrier for electrons is the second layer's conduction edge less the first's, and that for holes is the first's valence edge less the second's. Of the four methods, the last is the result, and the only one that the check against measurements speaks of. The substrate only sets the lattice in the plane. Strain is positive under tension, against a lattice that in an alloy is interpolated linearly between calculated ones.", "barriers_from_the_first_layer_into_the_second_eV": {"r²SCAN": {"electrons": 1.181, "holes": 0.078}, "HSE06": {"electrons": 0.926, "holes": 0.151}, "dielectric-dependent hybrid": {"electrons": 1.012, "holes": 0.187}, "that hybrid with spin–orbit coupling": {"electrons": 0.466, "holes": 0.23}}, "calculated_alignment": "straddling (type I)", "layers": [{"material": "Sr₀.₅Pb₀.₅TiO₃", "is_an_ordered_model_of_an_alloy": true, "strains_along_the_cell_vectors_in_the_plane_percent": [1.19, 1.19], "principal_strains_in_the_plane_percent": [1.19, 1.19], "strain_along_the_growth_percent": -0.86, "mean_bonds_A": {"Ti–O": 1.973}, "mean_B_O_B_angles_degrees": {"in the plane": 174.2, "across the plane": 172.0}, "electronic_permittivity_r2scan": 6.55, "share_of_exact_exchange": 0.153, "orbitals_of_the_edges_r2scan": {"valence": {"O 2p": 0.745, "Pb 6s": 0.253}, "conduction": {"O 2p": 0.005, "Ti 3d": 0.994}}, "gap_eV": {"r²SCAN": 1.848, "HSE06": 2.668, "dielectric-dependent hybrid": 2.637, "that hybrid with spin–orbit coupling": 2.606}, "structure_before_relaxing_A": {"symbols": ["O", "O", "O", "O", "O", "O", "O", "O", "O", "O", "O", "O", "Ti", "Ti", "Ti", "Ti", "Sr", "Pb", "Sr", "Pb"], "cell": [[5.61, 0.0, 0.0], [0.0, 5.61, 0.0], [0.0, 0.0, 7.784528]], "positions": [[1.26225, 1.54275, -0.194623], [4.06725, 1.26225, 0.194623], [1.54275, 4.34775, -0.194623], [4.34775, 4.06725, 0.194623], [0.280486, 0.0, 1.946132], [2.524514, 2.805, 1.946132], [1.26225, 1.54275, 4.086887], [4.06725, 1.26225, 3.697641], [1.54275, 4.34775, 4.086887], [4.34775, 4.06725, 3.697641], [-0.280486, 0.0, 5.838396], [3.085486, 2.805, 5.838396], [0.0, 0.0, 0.0], [2.805, 2.805, 0.0], [0.0, 0.0, 3.892264], [2.805, 2.805, 3.892264], [2.805, 0.0, 1.946132], [0.0, 2.805, 1.946132], [2.805, 0.0, 5.838396], [0.0, 2.805, 5.838396]]}, "structure_after_relaxing_A": {"symbols": ["O", "O", "O", "O", "O", "O", "O", "O", "O", "O", "O", "O", "Ti", "Ti", "Ti", "Ti", "Sr", "Pb", "Sr", "Pb"], "cell": [[5.61, 0.0, 0.0], [0.0, 5.61, 0.0], [0.0, 0.0, 7.772655]], "positions": [[1.417757, 1.387293, 7.670175], [4.191543, 1.386595, 0.095256], [1.418457, 4.223405, 7.677399], [4.192243, 4.222707, 0.102481], [0.141174, 0.004937, 1.943164], [2.672987, 2.799799, 1.943164], [1.417757, 1.387293, 3.988808], [4.191543, 1.386595, 3.791071], [1.418457, 4.223405, 3.981584], [4.192243, 4.222707, 3.783847], [5.468826, -0.004937, 5.829491], [2.937013, 2.810201, 5.829491], [-0.0, 0.0, 0.0], [2.805, 2.805, 0.0], [-0.0, 0.0, 3.886328], [2.805, 2.805, 3.886328], [2.795976, 0.000864, 1.943164], [-0.024711, 2.805625, 1.943164], [2.814024, -0.000864, 5.829491], [0.024711, 2.804375, 5.829491]]}}, {"material": "BiAl₀.₂₅Sc₀.₇₅O₃", "is_an_ordered_model_of_an_alloy": true, "strains_along_the_cell_vectors_in_the_plane_percent": [0.0, 0.0], "principal_strains_in_the_plane_percent": [0.0, 0.0], "strain_along_the_growth_percent": 0.12, "mean_bonds_A": {"Al–O": 1.963, "Sc–O": 2.107}, "mean_B_O_B_angles_degrees": {"in the plane": 146.7, "across the plane": 146.7}, "electronic_permittivity_r2scan": 6.11, "share_of_exact_exchange": 0.164, "orbitals_of_the_edges_r2scan": {"valence": {"O 2s": 0.005, "O 2p": 0.812, "Sc 4s": 0.005, "Sc 3d": 0.014, "Bi 6s": 0.151, "Bi 6p": 0.009}, "conduction": {"O 2s": 0.135, "O 2p": 0.146, "Sc 4s": 0.009, "Sc 3d": 0.138, "Bi 6p": 0.567}}, "gap_eV": {"r²SCAN": 3.107, "HSE06": 3.745, "dielectric-dependent hybrid": 3.836, "that hybrid with spin–orbit coupling": 3.303}, "structure_before_relaxing_A": {"symbols": ["O", "O", "O", "O", "O", "O", "O", "O", "O", "O", "O", "O", "Al", "Sc", "Sc", "Sc", "Bi", "Bi", "Bi", "Bi"], "cell": [[5.61, 0.0, 0.0], [0.0, 5.61, 0.0], [0.0, 0.0, 7.934]], "positions": [[1.26225, 1.54275, -0.198343], [4.06725, 1.26225, 0.198343], [1.54275, 4.34775, -0.198343], [4.34775, 4.06725, 0.198343], [0.280509, 0.0, 1.9835], [2.524491, 2.805, 1.9835], [1.26225, 1.54275, 4.165343], [4.06725, 1.26225, 3.768657], [1.54275, 4.34775, 4.165343], [4.34775, 4.06725, 3.768657], [-0.280509, 0.0, 5.9505], [3.085509, 2.805, 5.9505], [0.0, 0.0, 0.0], [2.805, 2.805, 0.0], [0.0, 0.0, 3.967], [2.805, 2.805, 3.967], [2.805, 0.0, 1.9835], [0.0, 2.805, 1.9835], [2.805, 0.0, 5.9505], [0.0, 2.805, 5.9505]]}, "structure_after_relaxing_A": {"symbols": ["O", "O", "O", "O", "O", "O", "O", "O", "O", "O", "O", "O", "Al", "Sc", "Sc", "Sc", "Bi", "Bi", "Bi", "Bi"], "cell": [[5.61, 0.0, 0.0], [0.0, 5.61, 0.0], [-0.010955, -0.018194, 7.943475]], "positions": [[1.027135, 1.592874, 7.577507], [4.011327, 1.090792, 0.409479], [1.587719, 4.501014, 7.533997], [4.57191, 3.998932, 0.365968], [0.556225, 0.142906, 1.875035], [2.212421, 2.94118, 1.968798], [1.057369, 1.715339, 4.401684], [3.844711, 1.045885, 3.561608], [1.754334, 4.545921, 4.381868], [4.541676, 3.876467, 3.541791], [5.042821, -0.1611, 6.06844], [3.386624, 2.650626, 5.974678], [0.0, -0.0, -0.0], [2.805, 2.805, -0.0], [-0.005477, -0.009097, 3.971738], [2.799523, 2.795903, 3.971738], [2.852802, -0.195384, 1.957953], [-0.035645, 2.578407, 1.918063], [2.746243, 0.17719, 5.985523], [0.024691, 3.013399, 6.025412]]}}], "superlattice": {"thicknesses_A": {"BiAl₀.₂₅Sc₀.₇₅O₃": 21.8, "Sr₀.₅Pb₀.₅TiO₃": 25.3}, "atoms_held": [1, 3, 6, 8, 11, 14, 17, 20, 23, 26, 29, 31, 34, 36, 39, 42, 45, 48, 51, 53, 56, 59, 63, 66, 70, 73, 76, 79, 82, 85, 89, 92, 95, 98, 102, 105, 108, 111, 115, 118], "structure_before_relaxing_A": {"symbols": ["O", "O", "O", "O", "O", "O", "O", "O", "O", "O", "O", "O", "O", "O", "O", "O", "O", "O", "O", "O", "O", "O", "O", "O", "O", "O", "O", "O", "O", "O", "O", "O", "O", "Al", "Al", "Al", "Sc", "Sc", "Sc", "Sc", "Sc", "Sc", "Sc", "Sc", "Bi", "Bi", "Bi", "Bi", "Bi", "Bi", "Bi", "Bi", "Bi", "Bi", "Bi", "O", "O", "O", "O", "O", "O", "O", "O", "O", "O", "O", "O", "O", "O", "O", "O", "O", "O", "O", "O", "O", "O", "O", "O", "O", "O", "O", "O", "O", "O", "O", "O", "O", "O", "O", "O", "O", "O", "O", "Ti", "Ti", "Ti", "Ti", "Ti", "Ti", "Ti", "Ti", "Ti", "Ti", "Ti", "Ti", "Ti", "Sr", "Sr", "Sr", "Pb", "Pb", "Pb", "Sr", "Sr", "Sr", "Sr", "Pb", "Pb", "Pb"], "cell": [[5.61, 0.0, 0.0], [0.0, 5.61, 0.0], [-0.030126, -0.050033, 47.105685]], "positions": [[1.007964, 1.561034, 46.739717], [1.027135, 1.592874, 7.577507], [1.01618, 1.57468, 15.520982], [4.000372, 1.072598, 8.352954], [3.989417, 1.054404, 16.296429], [1.568548, 4.469174, 46.696207], [1.587719, 4.501014, 7.533997], [1.576764, 4.48282, 15.477472], [4.560955, 3.980738, 8.309443], [4.55, 3.962544, 16.252918], [0.556225, 0.142906, 1.875035], [0.54527, 0.124712, 9.81851], [0.534315, 0.106518, 17.761985], [2.212421, 2.94118, 1.968798], [2.201466, 2.922986, 9.912273], [2.190511, 2.904792, 17.855748], [1.057369, 1.715339, 4.401684], [1.046414, 1.697145, 12.345159], [1.035459, 1.678951, 20.288634], [3.844711, 1.045885, 3.561608], [3.833756, 1.027691, 11.505083], [3.822801, 1.009497, 19.448558], [1.754334, 4.545921, 4.381868], [1.743379, 4.527727, 12.325343], [1.732424, 4.509533, 20.268818], [4.541676, 3.876467, 3.541791], [4.530721, 3.858273, 11.485266], [4.519766, 3.840079, 19.428741], [5.042821, 5.4489, 6.06844], [5.031866, 5.430706, 14.011915], [3.386624, 2.650626, 5.974678], [3.375669, 2.632432, 13.918153], [3.364714, 2.614238, 21.861628], [-0.0, 0.0, -0.0], [5.599045, 5.591806, 7.943475], [5.58809, 5.573612, 15.88695], [2.794045, 2.786806, 7.943475], [2.78309, 2.768612, 15.88695], [5.604523, 5.600903, 3.971738], [5.593568, 5.582709, 11.915213], [5.582613, 5.564515, 19.858688], [2.799523, 2.795903, 3.971738], [2.788568, 2.777709, 11.915213], [2.777613, 2.759515, 19.858688], [2.852802, 5.414616, 1.957953], [2.841847, 5.396422, 9.901428], [2.830892, 5.378228, 17.844903], [5.574355, 2.578407, 1.918063], [5.5634, 2.560213, 9.861538], [5.552445, 2.542019, 17.805013], [2.746243, 0.17719, 5.985523], [2.735288, 0.158996, 13.928998], [0.024691, 3.013399, 6.025412], [0.013736, 2.995205, 13.968887], [0.002781, 2.977011, 21.912362], [1.387631, 1.33726, 23.68524], [1.387631, 1.33726, 31.457895], [1.387631, 1.33726, 39.23055], [4.161417, 1.336562, 23.882976], [4.161417, 1.336562, 31.655631], [4.161417, 1.336562, 39.428286], [4.191543, 1.386595, 0.095256], [1.388331, 4.173372, 23.692464], [1.388331, 4.173372, 31.465119], [1.388331, 4.173372, 39.237774], [4.162117, 4.172674, 23.890201], [4.162117, 4.172674, 31.662856], [4.162117, 4.172674, 39.435511], [4.192243, 4.222707, 0.102481], [0.111048, 5.564904, 25.730884], [0.111048, 5.564904, 33.503539], [0.111048, 5.564904, 41.276194], [2.642861, 2.749766, 25.730884], [2.642861, 2.749766, 33.503539], [2.642861, 2.749766, 41.276194], [1.387631, 1.33726, 27.776528], [1.387631, 1.33726, 35.549183], [1.387631, 1.33726, 43.321838], [4.161417, 1.336562, 27.578791], [4.161417, 1.336562, 35.351446], [4.161417, 1.336562, 43.124101], [1.388331, 4.173372, 27.769304], [1.388331, 4.173372, 35.541959], [1.388331, 4.173372, 43.314614], [4.162117, 4.172674, 27.571567], [4.162117, 4.172674, 35.344222], [4.162117, 4.172674, 43.116877], [5.4387, 5.55503, 21.844556], [5.4387, 5.55503, 29.617211], [5.4387, 5.55503, 37.389866], [5.4387, 5.55503, 45.162521], [2.906887, 2.760168, 29.617211], [2.906887, 2.760168, 37.389866], [2.906887, 2.760168, 45.162521], [5.579874, 5.559967, 23.78772], [5.579874, 5.559967, 31.560375], [5.579874, 5.559967, 39.33303], [2.774874, 2.754966, 23.78772], [2.774874, 2.754967, 31.560375], [2.774874, 2.754966, 39.33303], [2.805, 2.805, -0.0], [5.579874, 5.559967, 27.674048], [5.579874, 5.559967, 35.446703], [5.579874, 5.559967, 43.219358], [2.774874, 2.754966, 27.674048], [2.774874, 2.754967, 35.446703], [2.774874, 2.754966, 43.219358], [2.76585, 5.560831, 25.730884], [2.76585, 5.560831, 33.503539], [2.76585, 5.560831, 41.276194], [5.555163, 2.755592, 25.730884], [5.555163, 2.755592, 33.503539], [5.555163, 2.755592, 41.276194], [2.783898, 5.559103, 21.844556], [2.783898, 5.559103, 29.617211], [2.783898, 5.559103, 37.389866], [2.783898, 5.559103, 45.162521], [-0.005415, 2.754342, 29.617211], [-0.005415, 2.754342, 37.389866], [-0.005415, 2.754342, 45.162521]]}, "structure_after_relaxing_A": {"symbols": ["O", "O", "O", "O", "O", "O", "O", "O", "O", "O", "O", "O", "O", "O", "O", "O", "O", "O", "O", "O", "O", "O", "O", "O", "O", "O", "O", "O", "O", "O", "O", "O", "O", "Al", "Al", "Al", "Sc", "Sc", "Sc", "Sc", "Sc", "Sc", "Sc", "Sc", "Bi", "Bi", "Bi", "Bi", "Bi", "Bi", "Bi", "Bi", "Bi", "Bi", "Bi", "O", "O", "O", "O", "O", "O", "O", "O", "O", "O", "O", "O", "O", "O", "O", "O", "O", "O", "O", "O", "O", "O", "O", "O", "O", "O", "O", "O", "O", "O", "O", "O", "O", "O", "O", "O", "O", "O", "O", "Ti", "Ti", "Ti", "Ti", "Ti", "Ti", "Ti", "Ti", "Ti", "Ti", "Ti", "Ti", "Ti", "Sr", "Sr", "Sr", "Pb", "Pb", "Pb", "Sr", "Sr", "Sr", "Sr", "Pb", "Pb", "Pb"], "cell": [[5.61, 0.0, 0.0], [0.0, 5.61, 0.0], [-0.030126, -0.050033, 47.105685]], "positions": [[1.340883, 1.395049, 46.900532], [1.027135, 1.592874, 7.577507], [1.008529, 1.599805, 15.553525], [4.000372, 1.072598, 8.352954], [4.059425, 1.109188, 16.287229], [1.441872, 4.255456, 46.901798], [1.587719, 4.501014, 7.533997], [1.571904, 4.491368, 15.455119], [4.560955, 3.980738, 8.309443], [4.57546, 3.954915, 16.210052], [0.381072, 0.212683, 1.861769], [0.54527, 0.124712, 9.81851], [0.495903, 0.131119, 17.729211], [2.410197, 3.009396, 1.892153], [2.201466, 2.922986, 9.912273], [2.231799, 2.859296, 17.826741], [1.129947, 1.67436, 4.434241], [1.046414, 1.697145, 12.345159], [0.962136, 1.710988, 20.226346], [4.078644, 1.311427, 3.427258], [3.833756, 1.027691, 11.505083], [3.798895, 0.98759, 19.483093], [1.657887, 4.488726, 4.447827], [1.743379, 4.527727, 12.325343], [1.77162, 4.566152, 19.937896], [4.311081, 4.124695, 3.452094], [4.530721, 3.858273, 11.485266], [4.557666, 3.75449, 19.73838], [5.033889, 5.444137, 6.075882], [5.031866, 5.430706, 14.011915], [3.385761, 2.667826, 5.970788], [3.375669, 2.632432, 13.918153], [3.145479, 2.691141, 21.900108], [0.092067, -0.070899, -0.00399], [5.599045, 5.591806, 7.943475], [5.559118, 5.565997, 15.855957], [2.794045, 2.786806, 7.943475], [2.820906, 2.778795, 15.879405], [5.614649, 5.611613, 3.958028], [5.593568, 5.582709, 11.915213], [5.590138, 5.576412, 19.819058], [2.772654, 2.804617, 3.952758], [2.788568, 2.777709, 11.915213], [2.683793, 2.720584, 19.846306], [3.011769, 5.245575, 1.864686], [2.841847, 5.396422, 9.901428], [2.70246, 5.333521, 17.963538], [5.400553, 2.402887, 1.893454], [5.5634, 2.560213, 9.861538], [5.547807, 2.449569, 17.701107], [2.709978, 0.147884, 5.993106], [2.735288, 0.158996, 13.928998], [0.027388, 3.007363, 6.03115], [0.013736, 2.995205, 13.968887], [-0.247462, 3.026553, 21.724993], [1.368735, 1.301296, 23.666594], [1.387631, 1.33726, 31.457895], [1.37167, 1.413474, 39.2351], [4.153901, 1.238052, 23.941424], [4.161417, 1.336562, 31.655631], [4.133598, 1.373509, 39.446922], [4.196805, 1.475937, 0.267333], [1.448918, 4.138949, 23.676501], [1.388331, 4.173372, 31.465119], [1.405366, 4.247221, 39.242964], [4.183901, 4.079497, 24.005071], [4.162117, 4.172674, 31.662856], [4.170836, 4.214674, 39.428608], [4.261279, 4.331707, 0.276181], [0.160725, 5.443506, 25.753348], [0.111048, 5.564904, 33.503539], [0.114937, 5.674608, 41.294293], [2.631213, 2.671582, 25.755939], [2.642861, 2.749766, 33.503539], [2.638755, 2.803344, 41.291503], [1.40457, 1.263137, 27.81181], [1.387631, 1.33726, 35.549183], [1.396247, 1.399793, 43.359152], [4.168296, 1.269268, 27.605792], [4.161417, 1.336562, 35.351446], [4.160236, 1.410883, 43.121179], [1.398646, 4.107757, 27.803569], [1.388331, 4.173372, 35.541959], [1.392128, 4.240047, 43.350522], [4.153005, 4.110538, 27.555669], [4.162117, 4.172674, 35.344222], [4.149987, 4.248562, 43.144041], [5.329293, 5.330804, 21.900833], [5.429818, 5.461429, 29.622185], [5.4387, 5.55503, 37.389866], [5.377836, 5.664763, 45.216253], [2.926177, 2.741181, 29.629137], [2.906887, 2.760168, 37.389866], [2.990823, 2.786912, 45.181165], [5.555883, 5.7025, 23.825538], [5.579874, 5.559967, 31.560375], [5.575393, 5.433192, 39.355044], [2.732121, 2.848435, 23.847508], [2.774874, 2.754967, 31.560375], [2.766772, 2.665137, 39.339294], [2.612612, 2.775545, -0.042589], [5.581478, 5.696352, 27.692081], [5.579874, 5.559967, 35.446703], [5.565749, 5.414932, 43.297259], [2.756117, 2.841869, 27.695638], [2.774874, 2.754967, 35.446703], [2.748779, 2.667259, 43.219022], [2.751206, 5.632344, 25.770182], [2.76585, 5.560831, 33.503539], [2.755728, 5.468081, 41.289162], [5.510083, 2.963257, 25.74933], [5.555163, 2.755592, 33.503539], [5.547429, 2.51851, 41.286076], [2.729182, 5.679437, 21.912145], [2.787704, 5.606021, 29.641445], [2.783898, 5.559103, 37.389866], [2.801186, 5.496637, 45.164664], [-0.029577, 2.887104, 29.644084], [-0.005415, 2.754342, 37.389866], [-0.12357, 2.56657, 45.153787]]}}, "run_times": ["r²SCAN relaxation of a strained layer in the DFT code, 4 runs (20 atoms): 30 to 66 s each on 16 vCPUs (AMD EPYC).", "r²SCAN bands and permittivity of a strained layer in the DFT code, 2 runs (20 atoms): 137 to 147 s each on 16 vCPUs (Intel Xeon).", "r²SCAN, HSE06, dielectric-dependent hybrid and spin–orbit levels of a strained layer in the DFT code, 2 runs (20 atoms): 128 to 251 s each on 16 vCPUs (AMD EPYC).", "r²SCAN relaxation of the superlattice (120 atoms): 335 s on 16 vCPUs (Intel Xeon)."]}